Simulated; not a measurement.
{"formula": "V0.25Al1.75O3", "space_group": "R-3c", "property": "random alloy", "of": {"alloy": "(V1-xAlx)2O3", "x": 0.875}, "method": {"name": "r²SCAN+U (U = 1 eV on V) on a special quasirandom cell of 60 atoms, at 0 K and without the entropy of mixing; the gap is HSE06's without spin–orbit coupling, from that cell's highest filled level to its lowest empty one", "program": "The DFT code, and icet 4.0 for the arrangement", "known_error": "In our tests on seven magnetic oxides of Ti or V, HSE06's gap was 0.9 to 2.2 eV wider than the measured one."}, "notes": ["The gap is that of one small arrangement, whose outermost levels may lie on a few atoms, so it can differ in a larger cell.", "r²SCAN+U can choose the wrong magnetic order for an end member, or give one to a crystal that really has none.", "The cell holds only 3 V atoms, so it is a rough stand-in for a random alloy.", "The distances are means over each shared site's 6 nearest atoms.", "The formation energy is relative to fcc Al, V's fitted energy and O₂'s fitted energy.", "Our list of phases has no other structure of this formula, so none was compared."], "structure": {"cell": {"a": 4.804, "c": 13.086}, "sites": [[{"V": 0.125, "Al": 0.875}, "12c", 0, 0, 0.1478], ["O", "18e", 0.3057, 0, 0.25]], "relaxed_in": "r²SCAN+U", "starting_structure": "one between the relaxed V2O3 and Al2O3, both begun in the structure of V2O3, which is a measured one from the Crystallography Open Database"}, "values": {"band_gap_eV": 3.4, "mixing_energy_meV_per_atom": 19.4, "interaction_parameter_eV_per_shared_site": 0.443, "formation_energy_eV_per_atom": -3.267, "net_spin_moment_μB_per_atom": null, "mean_sizes_of_spin_moments_in_atomic_spheres_μB": {"V": 1.5}, "density_g_per_cm3": 4.11, "volume_Å3_per_atom": 8.72, "volume_above_vegards_law_percent": 0.3, "mean_nearest_neighbour_distances_Å": {"V–O": 2.0, "Al–O": 1.92}}, "ground_state": {"method": "r²SCAN+U", "program": "dft", "energy_above_hull_meV_per_atom": 19}, "notes_on_the_results": {"notes": ["The cell's spins were started in the antiferromagnetic order that was found for V2O3, with its ions' orbitals filled as in the end members. No other start was tried, so a lower state may exist, and a real alloy's spins may be disordered. The mixing energy is taken from each end member's own lowest state, which for Al2O3 has no moments.", "The cell's net moment of 0.03 μB per atom doesn't count as a value, since it depends on how this one arrangement shares the atoms between the two directions of spin.", "The structure is the supercell's average, in V2O3's symmetry, and the atoms lie up to 0.12 Å from its sites. A learned potential took the relaxation's first steps, and DFT finished it."]}, "run_times": {"this_property": ["r²SCAN+U single point, 13 runs: from 5 s (10 atoms, 320 k-points, light settings) to 16 s (10 atoms, 108 k-points, spin-polarised) on 4 vCPUs, summing to 2.4 min.", "r²SCAN+U single point, 13 runs (spin-polarised): from 6 s (20 atoms, 200 k-points, light settings) to 4.0 min (60 atoms, 80 k-points) on 16 vCPUs, summing to 6.4 min.", "r²SCAN+U search for the lowest filling of the orbitals, 3 runs (spin-polarised, light settings): from 11 s (20 atoms, 18 k-points) to 63 s (10 atoms, 3×3×3 k-mesh) on 4 vCPUs, summing to 97 s.", "r²SCAN+U relaxation (10 atoms, 432 k-points, spin-polarised, 5 steps): 16 s on 4 vCPUs (Intel Xeon 6975P-C).", "r²SCAN+U relaxation, 5 runs (spin-polarised): from 18 s (20 atoms, 90 k-points, 10 steps) to 2.0 min (60 atoms, 48 k-points, 4 steps) on 16 vCPUs (AMD EPYC), summing to 3.6 min.", "r²SCAN+U single point with band energies, 7 runs (spin-polarised): from 7 s (20 atoms, 200 k-points, bands at 8 k-points) to 5.6 min (60 atoms, 80 k-points, bands at 68 k-points) on 16 vCPUs (AMD EPYC), summing to 11 min.", "The learned potential PET-MAD, first guess at the structure, which DFT may not use (20 atoms): 20 s on 4 vCPUs (AMD EPYC).", "r²SCAN single point, 3 runs: from 12 s (10 atoms, 448 k-points) to 15 s (20 atoms, 60 k-points, spin-polarised) on 4 vCPUs (AMD EPYC), summing to 40 s.", "r²SCAN single point (20 atoms, 224 k-points): 9 s on 16 vCPUs (AMD EPYC).", "r²SCAN relaxation (20 atoms, 60 k-points, 5 steps): 6 s on 16 vCPUs (AMD EPYC).", "r²SCAN relaxation, 2 runs (20 atoms): 8 s (36 k-points, 2 steps) and 12 s (48 k-points, 7 steps) on 4 vCPUs (AMD EPYC).", "r²SCAN single point with band energies (10 atoms, 448 k-points, bands at 213 k-points): 6 s on 16 vCPUs (AMD EPYC).", "r²SCAN single point with band energies (10 atoms, 448 k-points, bands at 5 k-points): 11 s on 4 vCPUs (AMD EPYC).", "The learned potential PET-OMat, relaxations of the shaken end members, with the choice of their supercell (60 atoms): 31 s on 4 vCPUs (AMD EPYC).", "icet and the learned potential PET-OMat, search for a special quasirandom structure, and its relaxation to start DFT from (60 atoms): 39 s on 4 vCPUs (AMD EPYC).", "HSE06 single point with band energies (60 atoms, 18 k-points, bands at 4 k-points, spin-polarised): 4.4 min on 32 vCPUs (AMD EPYC).", "Together these used 8.6 vCPU-hours.", "Its runs, timed or not, include those on its pure end members."]}}